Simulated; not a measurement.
{"formula": "Rb2AuF5", "space_group": "P4/mmm", "property": "spin–orbit splittings at the band edges", "method": {"name": "r²SCAN with spin–orbit coupling", "program": "dft", "known_error": "In our tests on 11 semiconductors with no atom heavier than tellurium, r²SCAN's split-off energies were typically 5% under the measured ones (in Carrier and Wei, arXiv:cond-mat/0403409), while its gaps are usually too narrow, and its spin splittings have had only one test against measurement (Sakano et al., arXiv:1205.3005)."}, "notes": ["The bands, and so the gap, were made self-consistent with spin–orbit coupling, with no atom moved.", "The crystal has an inversion, which with time reversal keeps every level twofold, so no band's spins are split."], "caution": "The crystal's structure or ground state is in some doubt; see the notes after the results.", "structure": {"cell": {"a": 5.779, "c": 4.911}, "sites": [["Rb", "2e", 0, 0.5, 0.5], ["Au", "1a", 0, 0, 0], ["F", "1b", 0, 0, 0.5], ["F", "4j", 0.2394, 0.2394, 0]], "relaxed_in": "r²SCAN", "starting_structure": "a guess, made by putting other elements into a known structure and scaling its cell"}, "values": {"r²SCAN_gap_without_the_coupling_eV": 0.65, "r²SCAN_gap_with_the_coupling_eV": 0.67, "valence_top_at": "A", "conduction_bottom_at": "A", "valence_spin_splitting_meV": 0, "valence_spin_splitting_coefficient_α_eV_Å": 0, "conduction_spin_splitting_meV": 0, "conduction_spin_splitting_coefficient_α_eV_Å": 0}, "ground_state": {"method": "r²SCAN", "program": "dft", "energy_above_hull_meV_per_atom": 86, "magnetic_order": "none"}, "notes_on_the_results": {"notes": ["Without the coupling, neither edge is a threefold level that lies clear of the other bands, so no split-off energy is given.", "The remaining notes are on the crystal's structure and ground state.", "The crystal's relaxation moved far from the starting structure.", "In our tests on compounds of Rh, Ir, Pd, Pt or Au with oxygen or a halogen, so narrow a gap in r²SCAN was typically 45 to 65% narrower than HSE06's, which may itself be too wide."]}, "run_times": {"this_property": ["r²SCAN+SOC single point with band energies (8 atoms, 96 k-points, with a search for the band edges over many further k-points): 10 s on 16 vCPUs (Intel Xeon)."]}}